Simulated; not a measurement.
{"formula": "Zr3Ni4Bi2Sb2", "space_group": "I-42m", "property": "spin–orbit splittings at the band edges", "method": {"name": "r²SCAN with spin–orbit coupling", "program": "dft", "known_error": "In our tests on 11 semiconductors with no atom heavier than tellurium, r²SCAN's split-off energies were typically 5% under the measured ones (in Carrier and Wei, arXiv:cond-mat/0403409), while its gaps are usually too narrow, and its spin splittings have had only one test against measurement (Sakano et al., arXiv:1205.3005)."}, "notes": ["The bands, and so the gap, were made self-consistent with spin–orbit coupling, with no atom moved.", "Coordinates of k are in the reciprocal axes of the conventional cell.", "The remaining notes are on the crystal's structure and ground state.", "Without spin–orbit coupling, the gap in r²SCAN of a compound of Pb, Bi or Po can be far wider than the real one, as it is in PbTe and Bi₂Te₃."], "caution": "Some of these results are doubtful; see the notes after them.", "values": {"r²SCAN_gap_without_the_coupling_eV": 0.58, "r²SCAN_gap_with_the_coupling_eV": 0.56, "valence_top_at": "near k = (0.52, 0.48, 0)", "conduction_bottom_at": "zone-boundary point k = (0, 0, 1)", "valence_spin_splitting_meV": 35, "valence_spin_splitting_coefficient_α_eV_Å": 0.58, "conduction_spin_splitting_meV": 0, "conduction_spin_splitting_coefficient_α_eV_Å": 0.06}, "structure": {"cell": {"a": 6.12, "c": 12.205}, "sites": [["Zr", "2a", 0, 0, 0], ["Zr", "4d", 0, 0.5, 0.25], ["Ni", "8i", 0.2379, 0.2379, 0.1334], ["Bi", "4c", 0, 0.5, 0], ["Sb", "4e", 0, 0, 0.2619]], "relaxed_in": "r²SCAN", "starting_structure": "a calculated one from the Open Quantum Materials Database"}, "ground_state": {"method": "r²SCAN", "program": "dft", "energy_above_hull_meV_per_atom": 0, "magnetic_order": "none"}, "notes_on_the_results": {"notes": ["In so narrow a gap the coupling may have inverted the bands, which this calculation doesn't check.", "Without the coupling, neither edge is a threefold level that lies clear of the other bands, so no split-off energy is given.", "Spins at the valence edge: the band's two branches lie 35 meV apart. The edge lies 0.030 Å⁻¹ from the zone-boundary point k = (0.5, 0.5, 0), where time reversal makes them meet, and 10 meV higher than the band there. Near that point they part by 2αk, with a linear coefficient α of 0.58 eV Å along [1 −1 0], 0.14 along [1 1 0], and next to nothing at right angles to both. The spins keep mostly to one axis, along [1 1 0]. Their component along it makes up 95% of their squared length, with each direction of k weighted by its splitting squared. The points that are equivalent to it, or nearly, have other axes, and over them all the share is 50%. Rashba's pattern makes up 27% of the spins' squared length, with the same weights.", "Spins at the conduction edge: the band's two branches lie within 1 meV of each other. Near the zone-boundary point k = (0, 0, 1) they part by 2αk, with a linear coefficient α of 0.06 eV Å across [0 0 1] and next to nothing along it. The spins turn the opposite way to k as k goes round the point, in Dresselhaus's pattern. Their component along any one axis makes up at most 50% of their squared length, with each direction of k weighted by its splitting squared. Rashba's pattern makes up 0% of the spins' squared length, with the same weights."]}, "run_times": {"this_property": ["r²SCAN+SOC single point with band energies (11 atoms, 75 k-points, with a search for the band edges over many further k-points): 60 s on 16 vCPUs (AMD EPYC)."]}}